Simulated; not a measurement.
{"subject": "A step of wet etching: the Si–O bond of Si(OSiH₃)(OH)₂–OSiH₃, attacked in water by H₃PO₄, with 3 further water molecules", "context": "The cluster is a free molecule that stands for one site of SiO₂, with no lattice to hold it. The etchant is met in hot phosphoric acid. Clusters and etchants are crossed systematically, so this needn't be a workable etch, and one step's rate isn't a film's etch rate.", "cluster_smiles": "O[Si:1](O)(O[SiH3])[O:2][SiH3]", "etchant_smiles": "[OH:3]P(O)(O)=O", "numbered_atoms": "1 is the centre, 2 leaves it, and 3 or an atom like it attacks. Protons on N, O, S and halogens are free to move, so the names are of the starting forms.", "total_charge": 0, "method": {"search": "A learned potential (OrbMol-v2), with a correction for the solvent that we fitted to DFT, searched at random for the complexes, intermediates and saddles, with protons passing directly or by way of the other molecules. It kept only paths on which the named etchant breaks the named bond, though a water may bind the centre too, and which leave the cluster's other bonds whole. So an attack by another of the molecules, on another bond or on a capping group may be faster. Most of that search ran on a quicker network that we taught to copy the potential, which then refined the lowest. All structures are closed shells, so no path by way of radicals, or of the solid's own electrons and holes, was searched.", "structures_and_vibrations": "B3LYP-D4 in PySCF, in a C-PCM continuum of water with SMD's radii (but at least 2 Å for metals), then converged the lowest candidates, followed each saddle downhill to both its ends by relaxations in short steps, and gave the vibrations, by differences of its forces. Its basis is def2-SVP on H to F, and def2-TZVP on heavier atoms without the main groups' f functions, with diffuse functions on N, chalcogens and halogens. Every structure, vibration and energy here is from DFT or beyond. ", "energies": "Final energies are single points by PySCF, in the def2-TZVPD basis with density fitting, in SMD's continuum of water at 25 °C, with SMD18's radii for Br and I and at least 2 Å for each metal. Elements past Kr have def2's scalar-relativistic core potentials, and there is no other relativity, no spin–orbit coupling and no counterpoise correction. The second continuum is C-PCM, with 1.2 times the van der Waals radii (1.32 Å for H, and at least 2.4 Å for metals) and no surface tensions. The values in a vacuum are on the same structures. There most ions with two or more negative charges don't bind their last electrons, which only the basis holds in. CCSD(T) is a composite estimate of its basis limit in a vacuum, with ωB97M-V's solvation energy added: Hartree–Fock in quadruple zeta, MP2's correlation extrapolated from triple and quadruple zeta (both by PySCF), and Psi4's DLPNO-CCSD(T) less its local MP2 in triple zeta, with its normal cut-offs, but for a tight one on pairs and looser ones on triples. The bases are jun-cc-pV(n+d)Z for H, B to F and Al to Cl, cc-pwCVnZ for the d block, and aug-cc-pwCVnZ less its highest diffuse shell for the heavier p block, with core potentials from Cu on. The d block's outer cores and the heavier p block's d shells are correlated, and other cores are frozen. On 14 small reactions of ours, the local approximation was 0.014 eV (0.6% of their mean size) from canonical CCSD(T) on average, and at most 0.04 eV (3%), and bound every complex a little too weakly.", "charges_and_bond_orders": "Charges, Wiberg's bond orders (both in intrinsic atomic orbitals) and frontier levels are ωB97M-V's in SMD. Atoms are numbered by their lines in that point's own structure, and angles are in degrees.", "free_energies": "A free energy adds to each method's energy the zero-point and thermal terms of a rigid rotor and harmonic oscillator, with Grimme's free-rotor entropy for soft modes, at 1 mol/L. Each state is the lowest arrangement that was found for it, with no symmetry number or entropy of conformers, so values are for one bond. Changes of conformer and of hydrogen bonds, the moves of protons away from an intermediate's centre or within the reactants' and products' complexes, and a metal's uptake of water are all taken to be fast.", "barriers_and_rates": "The barrier is the largest rise in free energy along the path, from the separate reactants, their complex, or any intermediate that is reached before that rise's top. B3LYP-D4, with estimated thermal terms, judges which minima off the path are so reached. But where such a minimum seemed deep enough to raise the barrier, and its way in lay within about 30 kJ/mol of that top, ωB97M-V at 25 °C settles it for all methods. Every method's barrier is along the path that is lowest by ωB97M-V, which needn't be its own lowest. Rates are Eyring's, with no tunnelling or recrossing. The continuum is that of pure water at 25 °C at every temperature, which is a rough stand-in for a hot or concentrated bath, and its own entropy is counted in the energy. Bringing molecules together costs a gas's entropy here, so a barrier from the separate reactants probably grows too fast with temperature, by roughly 15 kJ/mol in 100 K, and these rates give no reliable activation energy."}, "known_errors": "These calculations missed their check against measurements, in every method. On 31 measured rates of molecules in water, ωB97M-V's barriers are 13 kJ/mol (17%) off on average, which is over a hundredfold in rate. It orders 49 of 53 clearly different pairs of molecules' rates rightly, but its differences are about as far off as the measured ones are large. Against 19 etch rates of Si, Ge and their compounds, each taken as one site's barrier, it's 27 kJ/mol (30%) off, and orders only 16 of 21 clear pairs rightly, so it doesn't predict selectivities. Its 22 activation energies are 30 kJ/mol (51%) too low on average. No molecule tested an oxidation, fluoride's attack on Si, or any bond of Si or Ge but Si–O, and nothing tested HfO₂, ZrO₂, a low-k film or any III–V compound but AlN. For Si–O bonds, ωB97M-V's barriers are 13 kJ/mol (19%) too high on average for four methylsiloxanes with H₃O⁺ and OH⁻, but 30 (30%) too low against six etch rates of silica. In our own tests, three new searches in place of the one, with an earlier and less thorough way of following them up, moved 102 barriers by 4 kJ/mol (6%) on average, 13 of them by over 10, and by at most 26. Converging and vibrating the structures again in a triple-zeta basis on every atom moved 21 smaller cases' barriers by 1.2 kJ/mol (1.4%) on average, and by at most 4. The forces leave out the grid's response. Adding it, on a finer grid, moved 34 structures' free energies by 0.3 kJ/mol on average (0.4% of a typical barrier), and by at most 3.", "separate_reactants": {"about": "The zero of every level is the cluster alone at 1 mol/L, and the etchant together with its waters at 1 mol/L, each in the continuum.", "cluster": {"centre": "Si2", "centre's_charge": 1.96, "centre's_neighbours": [{"atoms": "Si2–O6", "group": "O(Si), which leaves", "length_ang": 1.619, "bond_order": 0.73, "charge": -1.02, "hydrogen_bonds_accepted": 0}, {"atoms": "Si2–O1", "group": "OH", "length_ang": 1.633, "bond_order": 0.76, "charge": -0.91, "hydrogen_bonds_accepted": 0, "angle_from_the_leaving_atom": 105}, {"atoms": "Si2–O3", "group": "OH", "length_ang": 1.636, "bond_order": 0.75, "charge": -0.91, "hydrogen_bonds_accepted": 0, "angle_from_the_leaving_atom": 112}, {"atoms": "Si2–O4", "group": "O(Si)", "length_ang": 1.619, "bond_order": 0.72, "charge": -1.02, "hydrogen_bonds_accepted": 0, "angle_from_the_leaving_atom": 111}], "highest_filled_eV": -11.099, "lowest_empty_eV": 0.637, "imaginary_modes_counted_as_real_per_cm": ["16i"]}, "etchant_with_its_waters": {"molecules": "H₃PO₄ + 3 H₂O", "highest_filled_eV": -11.023, "imaginary_modes_counted_as_real_per_cm": ["14i"]}}, "mechanism": "associative: the centre takes a new group, and the bond breaks afterwards", "lowest_path_found": [{"point": "the reactants' complex", "molecules": "Si₃H₈O₄ + H₃PO₄ + 3 H₂O", "free_energy_at_25_C_kJ_per_mol": {"ωB97M-V": 21.8, "PBE0-D3(BJ)": 15.2, "r²SCAN-D4": 12.5, "LC-ωPBE-D3(BJ)": 21.9, "ωB97M-V in C-PCM": 19.0}, "energy_without_thermal_terms_by_ωB97M-V_kJ_per_mol": -54.2, "centre": "Si2", "centre's_charge": 1.94, "centre's_neighbours": [{"atoms": "Si2–O6", "group": "O(Si), which leaves", "length_ang": 1.614, "bond_order": 0.74, "charge": -1.01, "hydrogen_bonds_accepted": 0}, {"atoms": "Si2–O1", "group": "OH", "length_ang": 1.637, "bond_order": 0.74, "charge": -0.91, "hydrogen_bonds_accepted": 1, "angle_from_the_leaving_atom": 108}, {"atoms": "Si2–O3", "group": "OH", "length_ang": 1.624, "bond_order": 0.79, "charge": -0.93, "hydrogen_bonds_accepted": 0, "angle_from_the_leaving_atom": 109}, {"atoms": "Si2–O4", "group": "O(Si)", "length_ang": 1.643, "bond_order": 0.69, "charge": -1.01, "hydrogen_bonds_accepted": 1, "angle_from_the_leaving_atom": 110}]}, {"point": "saddle 1", "what": "Between the two ends of its descents, Si2–O11 forms and H25 moves from O10 to O13.", "unstable_mode_per_cm": "109i", "that_mode_mostly_changes": ["Si2–O11"], "free_energy_at_25_C_kJ_per_mol": {"ωB97M-V": 53.5, "PBE0-D3(BJ)": 53.6, "r²SCAN-D4": 49.3, "LC-ωPBE-D3(BJ)": 56.4, "ωB97M-V in C-PCM": 46.2}, "energy_without_thermal_terms_by_ωB97M-V_kJ_per_mol": -23.3, "centre": "Si2", "centre's_charge": 1.91, "centre's_neighbours": [{"atoms": "Si2–O6", "group": "O(Si), which leaves", "length_ang": 1.631, "bond_order": 0.71, "charge": -1.01, "hydrogen_bonds_accepted": 0}, {"atoms": "Si2–O1", "group": "OH", "length_ang": 1.658, "bond_order": 0.71, "charge": -0.87, "hydrogen_bonds_accepted": 1, "angle_from_the_leaving_atom": 118}, {"atoms": "Si2–O3", "group": "OH", "length_ang": 1.664, "bond_order": 0.7, "charge": -0.87, "hydrogen_bonds_accepted": 1, "angle_from_the_leaving_atom": 117}, {"atoms": "Si2–O4", "group": "O(Si)", "length_ang": 1.67, "bond_order": 0.66, "charge": -1.03, "hydrogen_bonds_accepted": 0, "angle_from_the_leaving_atom": 100}, {"atoms": "Si2–O11", "group": "O(P)", "length_ang": 2.264, "bond_order": 0.21, "charge": -1.0, "hydrogen_bonds_accepted": 0, "angle_from_the_leaving_atom": 80}], "other_changing_bonds": [{"atoms": "O10–H25", "length_ang": 1.041, "bond_order": 0.62}, {"atoms": "O13–H25", "length_ang": 1.5, "bond_order": 0.21}]}, {"point": "intermediate 1", "what": "an adduct", "molecules": "Si₃H₁₁PO₈ + 3 H₂O", "free_energy_at_25_C_kJ_per_mol": {"ωB97M-V": 49.5, "PBE0-D3(BJ)": 45.9, "r²SCAN-D4": 41.8, "LC-ωPBE-D3(BJ)": 48.0, "ωB97M-V in C-PCM": 40.3}, "energy_without_thermal_terms_by_ωB97M-V_kJ_per_mol": -28.6, "centre": "Si2", "centre's_charge": 1.88, "centre's_neighbours": [{"atoms": "Si2–O6", "group": "O(Si), which leaves", "length_ang": 1.656, "bond_order": 0.68, "charge": -1.01, "hydrogen_bonds_accepted": 0}, {"atoms": "Si2–O1", "group": "OH", "length_ang": 1.678, "bond_order": 0.68, "charge": -0.86, "hydrogen_bonds_accepted": 1, "angle_from_the_leaving_atom": 119}, {"atoms": "Si2–O3", "group": "OH", "length_ang": 1.685, "bond_order": 0.67, "charge": -0.86, "hydrogen_bonds_accepted": 1, "angle_from_the_leaving_atom": 120}, {"atoms": "Si2–O4", "group": "O(Si)", "length_ang": 1.714, "bond_order": 0.6, "charge": -1.04, "hydrogen_bonds_accepted": 0, "angle_from_the_leaving_atom": 95}, {"atoms": "Si2–O11", "group": "O(P)", "length_ang": 1.914, "bond_order": 0.39, "charge": -0.96, "hydrogen_bonds_accepted": 0, "angle_from_the_leaving_atom": 87}]}, {"point": "saddle 2", "what": "Between the two ends of its descents, H17 moves from O15 to O6.", "unstable_mode_per_cm": "463i", "that_mode_mostly_changes": ["O6–H17", "O15–H17"], "free_energy_at_25_C_kJ_per_mol": {"ωB97M-V": 69.4, "PBE0-D3(BJ)": 62.7, "r²SCAN-D4": 57.6, "LC-ωPBE-D3(BJ)": 64.3, "ωB97M-V in C-PCM": 69.9}, "energy_without_thermal_terms_by_ωB97M-V_kJ_per_mol": -7.1, "centre": "Si2", "centre's_charge": 1.87, "centre's_neighbours": [{"atoms": "Si2–O6", "group": "O(Si), which leaves", "length_ang": 1.83, "bond_order": 0.46, "charge": -0.92, "hydrogen_bonds_accepted": 1}, {"atoms": "Si2–O1", "group": "OH", "length_ang": 1.674, "bond_order": 0.69, "charge": -0.86, "hydrogen_bonds_accepted": 1, "angle_from_the_leaving_atom": 91}, {"atoms": "Si2–O3", "group": "OH", "length_ang": 1.666, "bond_order": 0.72, "charge": -0.88, "hydrogen_bonds_accepted": 1, "angle_from_the_leaving_atom": 90}, {"atoms": "Si2–O4", "group": "O(Si)", "length_ang": 1.656, "bond_order": 0.67, "charge": -1.01, "hydrogen_bonds_accepted": 0, "angle_from_the_leaving_atom": 87}, {"atoms": "Si2–O12", "group": "O(P)", "length_ang": 1.811, "bond_order": 0.48, "charge": -0.97, "hydrogen_bonds_accepted": 0, "angle_from_the_leaving_atom": 176}], "other_changing_bonds": [{"atoms": "O6–H17", "length_ang": 1.248, "bond_order": 0.37}, {"atoms": "O15–H17", "length_ang": 1.171, "bond_order": 0.46}]}, {"point": "intermediate 2", "what": "an adduct", "molecules": "Si₃H₁₁PO₈ + 3 H₂O", "free_energy_at_25_C_kJ_per_mol": {"ωB97M-V": 66.8, "PBE0-D3(BJ)": 63.9, "r²SCAN-D4": 61.3, "LC-ωPBE-D3(BJ)": 64.0, "ωB97M-V in C-PCM": 63.0}, "energy_without_thermal_terms_by_ωB97M-V_kJ_per_mol": -13.0, "centre": "Si2", "centre's_charge": 1.88, "centre's_neighbours": [{"atoms": "Si2–O6", "group": "OH(Si), which leaves", "length_ang": 1.91, "bond_order": 0.39, "charge": -0.84, "hydrogen_bonds_accepted": 0}, {"atoms": "Si2–O1", "group": "OH", "length_ang": 1.664, "bond_order": 0.71, "charge": -0.86, "hydrogen_bonds_accepted": 1, "angle_from_the_leaving_atom": 89}, {"atoms": "Si2–O3", "group": "OH", "length_ang": 1.657, "bond_order": 0.73, "charge": -0.89, "hydrogen_bonds_accepted": 1, "angle_from_the_leaving_atom": 88}, {"atoms": "Si2–O4", "group": "O(Si)", "length_ang": 1.649, "bond_order": 0.67, "charge": -1.01, "hydrogen_bonds_accepted": 0, "angle_from_the_leaving_atom": 84}, {"atoms": "Si2–O12", "group": "O(P)", "length_ang": 1.774, "bond_order": 0.52, "charge": -0.97, "hydrogen_bonds_accepted": 0, "angle_from_the_leaving_atom": 176}]}, {"point": "saddle 3", "what": "Between the two ends of its descents, Si2–O6 breaks.", "unstable_mode_per_cm": "97i", "that_mode_mostly_changes": ["Si2–O6"], "free_energy_at_25_C_kJ_per_mol": {"ωB97M-V": 55.0, "PBE0-D3(BJ)": 56.4, "r²SCAN-D4": 54.7, "LC-ωPBE-D3(BJ)": 55.9, "ωB97M-V in C-PCM": 52.3}, "energy_without_thermal_terms_by_ωB97M-V_kJ_per_mol": -9.6, "note": "By ωB97M-V, with the thermal terms, it lies under a neighbouring minimum, and so is no barrier from that side.", "centre": "Si2", "centre's_charge": 1.91, "centre's_neighbours": [{"atoms": "Si2–O6", "group": "OH(Si), which leaves", "length_ang": 2.35, "bond_order": 0.17, "charge": -0.87, "hydrogen_bonds_accepted": 0}, {"atoms": "Si2–O1", "group": "OH", "length_ang": 1.645, "bond_order": 0.73, "charge": -0.87, "hydrogen_bonds_accepted": 1, "angle_from_the_leaving_atom": 80}, {"atoms": "Si2–O3", "group": "OH", "length_ang": 1.634, "bond_order": 0.77, "charge": -0.91, "hydrogen_bonds_accepted": 0, "angle_from_the_leaving_atom": 80}, {"atoms": "Si2–O4", "group": "O(Si)", "length_ang": 1.625, "bond_order": 0.71, "charge": -1.01, "hydrogen_bonds_accepted": 0, "angle_from_the_leaving_atom": 80}, {"atoms": "Si2–O12", "group": "O(P)", "length_ang": 1.698, "bond_order": 0.6, "charge": -0.98, "hydrogen_bonds_accepted": 0, "angle_from_the_leaving_atom": 177}]}, {"point": "the products' complex", "molecules": "Si₂H₇PO₇ + SiH₄O + 3 H₂O", "free_energy_at_25_C_kJ_per_mol": {"ωB97M-V": 27.0, "PBE0-D3(BJ)": 18.1, "r²SCAN-D4": 19.3, "LC-ωPBE-D3(BJ)": 23.8, "ωB97M-V in C-PCM": 23.6}, "energy_without_thermal_terms_by_ωB97M-V_kJ_per_mol": -45.0, "centre": "Si2", "centre's_charge": 1.96, "centre's_neighbours": [{"atoms": "Si2–O6", "group": "OH(Si), which leaves", "length_ang": 3.397, "bond_order": 0, "charge": -0.91, "hydrogen_bonds_accepted": 1}, {"atoms": "Si2–O1", "group": "OH", "length_ang": 1.62, "bond_order": 0.79, "charge": -0.92, "hydrogen_bonds_accepted": 0}, {"atoms": "Si2–O3", "group": "OH", "length_ang": 1.63, "bond_order": 0.75, "charge": -0.88, "hydrogen_bonds_accepted": 1}, {"atoms": "Si2–O4", "group": "O(Si)", "length_ang": 1.607, "bond_order": 0.75, "charge": -1.01, "hydrogen_bonds_accepted": 0}, {"atoms": "Si2–O12", "group": "O(P)", "length_ang": 1.65, "bond_order": 0.66, "charge": -0.98, "hydrogen_bonds_accepted": 0}]}], "barrier": {"at_25_C_kJ_per_mol": {"ωB97M-V": 69.4, "PBE0-D3(BJ)": 63.9, "r²SCAN-D4": 61.3, "LC-ωPBE-D3(BJ)": 64.3, "ωB97M-V in C-PCM": 69.9}, "range_over_the_methods_kJ_per_mol": 8.6, "that_range_as_percent_of_ωB97M-V's_barrier": 12, "by_ωB97M-V_it_runs": "from the separate reactants to saddle 2", "its_parts_by_ωB97M-V_kJ_per_mol": {"energy_in_a_vacuum": -67.2, "the_continuum": 60.1, "zero_point_energy": 9.0, "thermal_enthalpy": -7.8, "minus_T_times_entropy": 75.2}, "the_same_rise_by_the_structures'_B3LYP-D4_kJ_per_mol": 69.2}, "rates": [{"celsius": 25, "barrier_by_ωB97M-V_kJ_per_mol": 69.4, "log10_of_the_rate_per_second_with_1_mol_per_L_of_etchant": {"ωB97M-V": 0.6, "PBE0-D3(BJ)": 1.6, "r²SCAN-D4": 2.0, "LC-ωPBE-D3(BJ)": 1.5, "ωB97M-V in C-PCM": 0.5}, "log10_of_the_dilute_rate_constant_from_the_separate_reactants_by_ωB97M-V_L_per_mol_s": 0.6}, {"celsius": 80, "barrier_by_ωB97M-V_kJ_per_mol": 82.8, "log10_of_the_rate_per_second_with_1_mol_per_L_of_etchant": {"ωB97M-V": 0.6, "PBE0-D3(BJ)": 1.6, "r²SCAN-D4": 2.0, "LC-ωPBE-D3(BJ)": 1.4, "ωB97M-V in C-PCM": 0.6}}, {"celsius": 160, "barrier_by_ωB97M-V_kJ_per_mol": 102.1, "log10_of_the_rate_per_second_with_1_mol_per_L_of_etchant": {"ωB97M-V": 0.6, "PBE0-D3(BJ)": 1.4, "r²SCAN-D4": 1.9, "LC-ωPBE-D3(BJ)": 1.3, "ωB97M-V in C-PCM": 0.6}}], "another_path": {"mechanism": "associative: the centre takes a new group, and the bond breaks afterwards", "points": ["the reactants' complex", "saddle 1", "intermediate 1", {"point": "saddle 4", "what": "Between the two ends of its descents, H25 moves from O10 to O13 and H28 moves from O13 to O1.", "unstable_mode_per_cm": "445i", "that_mode_mostly_changes": ["O13–H28", "O1–H28"], "free_energy_at_25_C_kJ_per_mol": {"ωB97M-V": 62.7, "PBE0-D3(BJ)": 56.3, "r²SCAN-D4": 51.3, "LC-ωPBE-D3(BJ)": 57.6, "ωB97M-V in C-PCM": 62.2}, "energy_without_thermal_terms_by_ωB97M-V_kJ_per_mol": -11.4, "centre": "Si2", "centre's_charge": 1.89, "centre's_neighbours": [{"atoms": "Si2–O6", "group": "O(Si), which leaves", "length_ang": 1.656, "bond_order": 0.68, "charge": -1.01, "hydrogen_bonds_accepted": 0}, {"atoms": "Si2–O1", "group": "OH₂", "length_ang": 1.733, "bond_order": 0.57, "charge": -0.74, "hydrogen_bonds_accepted": 0, "angle_from_the_leaving_atom": 118}, {"atoms": "Si2–O3", "group": "OH", "length_ang": 1.68, "bond_order": 0.69, "charge": -0.87, "hydrogen_bonds_accepted": 1, "angle_from_the_leaving_atom": 121}, {"atoms": "Si2–O4", "group": "O(Si)", "length_ang": 1.714, "bond_order": 0.6, "charge": -1.04, "hydrogen_bonds_accepted": 0, "angle_from_the_leaving_atom": 94}, {"atoms": "Si2–O11", "group": "O(P)", "length_ang": 1.811, "bond_order": 0.47, "charge": -0.98, "hydrogen_bonds_accepted": 0, "angle_from_the_leaving_atom": 90}], "other_changing_bonds": [{"atoms": "O1–H28", "length_ang": 1.179, "bond_order": 0.43}, {"atoms": "O10–H25", "length_ang": 1.567, "bond_order": 0.17}, {"atoms": "O13–H25", "length_ang": 1.02, "bond_order": 0.67}, {"atoms": "O13–H28", "length_ang": 1.233, "bond_order": 0.39}]}, {"point": "intermediate 3", "what": "an adduct", "molecules": "Si₃H₁₁PO₈ + 3 H₂O", "free_energy_at_25_C_kJ_per_mol": {"ωB97M-V": 48.7, "PBE0-D3(BJ)": 48.9, "r²SCAN-D4": 45.5, "LC-ωPBE-D3(BJ)": 48.0, "ωB97M-V in C-PCM": 48.2}, "energy_without_thermal_terms_by_ωB97M-V_kJ_per_mol": -32.5, "centre": "Si2", "centre's_charge": 1.88, "centre's_neighbours": [{"atoms": "Si2–O6", "group": "O(Si), which leaves", "length_ang": 1.713, "bond_order": 0.58, "charge": -1.01, "hydrogen_bonds_accepted": 1}, {"atoms": "Si2–O1", "group": "OH", "length_ang": 1.648, "bond_order": 0.76, "charge": -0.89, "hydrogen_bonds_accepted": 0, "angle_from_the_leaving_atom": 94}, {"atoms": "Si2–O3", "group": "OH₂", "length_ang": 2.027, "bond_order": 0.34, "charge": -0.71, "hydrogen_bonds_accepted": 0, "angle_from_the_leaving_atom": 179}, {"atoms": "Si2–O4", "group": "O(Si)", "length_ang": 1.642, "bond_order": 0.7, "charge": -1.02, "hydrogen_bonds_accepted": 0, "angle_from_the_leaving_atom": 97}, {"atoms": "Si2–O11", "group": "O(P)", "length_ang": 1.674, "bond_order": 0.62, "charge": -0.97, "hydrogen_bonds_accepted": 0, "angle_from_the_leaving_atom": 94}]}, {"point": "saddle 5", "what": "Between the two ends of its descents, Si2–O6 breaks, H25 moves from O10 to O6 and H27 moves from O3 to O13.", "unstable_mode_per_cm": "599i", "that_mode_mostly_changes": ["O10–H25", "O6–H25"], "free_energy_at_25_C_kJ_per_mol": {"ωB97M-V": 84.4, "PBE0-D3(BJ)": 74.3, "r²SCAN-D4": 69.3, "LC-ωPBE-D3(BJ)": 76.9, "ωB97M-V in C-PCM": 88.5}, "energy_without_thermal_terms_by_ωB97M-V_kJ_per_mol": 9.5, "centre": "Si2", "centre's_charge": 1.88, "centre's_neighbours": [{"atoms": "Si2–O6", "group": "OH(Si), which leaves", "length_ang": 1.907, "bond_order": 0.4, "charge": -0.9, "hydrogen_bonds_accepted": 0}, {"atoms": "Si2–O1", "group": "OH", "length_ang": 1.662, "bond_order": 0.73, "charge": -0.89, "hydrogen_bonds_accepted": 0, "angle_from_the_leaving_atom": 85}, {"atoms": "Si2–O3", "group": "OH", "length_ang": 1.757, "bond_order": 0.56, "charge": -0.85, "hydrogen_bonds_accepted": 1, "angle_from_the_leaving_atom": 173}, {"atoms": "Si2–O4", "group": "O(Si)", "length_ang": 1.645, "bond_order": 0.69, "charge": -1.01, "hydrogen_bonds_accepted": 0, "angle_from_the_leaving_atom": 91}, {"atoms": "Si2–O12", "group": "O(P)", "length_ang": 1.682, "bond_order": 0.63, "charge": -0.98, "hydrogen_bonds_accepted": 0, "angle_from_the_leaving_atom": 87}], "other_changing_bonds": [{"atoms": "O3–H27", "length_ang": 1.45, "bond_order": 0.23}, {"atoms": "O6–H25", "length_ang": 1.164, "bond_order": 0.45}, {"atoms": "O10–H25", "length_ang": 1.258, "bond_order": 0.37}, {"atoms": "O13–H27", "length_ang": 1.054, "bond_order": 0.6}]}, "the products' complex"], "barrier_at_25_C_kJ_per_mol": {"ωB97M-V": 84.4, "PBE0-D3(BJ)": 74.3, "r²SCAN-D4": 69.3, "LC-ωPBE-D3(BJ)": 76.9, "ωB97M-V in C-PCM": 88.5}}, "net_reaction": {"about": "That bond's reaction with the neutral reagent, between separate molecules in the continuum with no explicit water, each at 1 mol/L but for water, which is pure. Against eight measured equilibria, ωB97M-V's net reactions are 28 kJ/mol (109%) too favourable for the four in which HF replaces a borate's OH, and 6 (47%) off on average for the rest.", "smiles": "O=P(O)(O)O + O[Si](O)(O[SiH3])O[SiH3] >> O=P(O)(O)O[Si](O)(O)O[SiH3] + O[SiH3]", "free_energy_at_25_C_kJ_per_mol": {"ωB97M-V": 14.0, "PBE0-D3(BJ)": 14.1, "r²SCAN-D4": 15.2, "LC-ωPBE-D3(BJ)": 12.8, "CCSD(T)": 15.6, "ωB97M-V in C-PCM": 17.2}, "energy_without_thermal_terms_by_ωB97M-V_kJ_per_mol": 4.5}, "other_saddles_or_held_points": {"about": "These are the structures' own B3LYP-D4 energies, with no thermal terms, above the reactants' complex. None is on the paths above.", "list": [{"between": ["intermediate 1", "an adduct"], "is_a_saddle": true, "energy_kJ_per_mol": 62.1, "changing_bonds_ang": ["O–H 1.21", "O–H 1.21"]}, {"between": ["the products' complex", "intermediate 1"], "is_a_saddle": true, "energy_kJ_per_mol": 63.4, "changing_bonds_ang": ["Si–O 1.92", "O–H 1.18", "O–H 1.23"]}]}, "starts_in_the_search": 9951, "series": ["Si–OSiH₃, with OH or OSiH₃ on the centre, in which what changes is the number of OSiH₃ groups on the centre", "Si(OSiH₃)–OSiH₃, with OH or F on the centre, in which what changes is the number of F groups on the centre", "Si(OSiH₃)(OH)₂–OSiH₃ with each etchant"], "structures_ang": {"the separate cluster": ["O -2.441 0.734 0.450", "Si -0.810 0.674 0.385", "O -0.113 2.071 0.872", "O -0.294 0.429 -1.129", "Si 0.935 0.482 -2.228", "O -0.396 -0.566 1.340", "Si 0.429 -1.984 1.510", "H -2.897 1.464 0.005", "H -0.295 2.407 1.763", "H 0.892 1.777 -2.947", "H 2.237 0.339 -1.533", "H 0.745 -0.633 -3.183", "H 1.373 -1.848 2.644", "H 1.174 -2.278 0.263", "H -0.540 -3.069 1.789"], "the reactants' complex": ["O 0.803 1.203 0.711", "Si 0.430 -0.117 1.605", "O 1.711 -1.091 1.829", "O -0.755 -0.968 0.849", "Si -2.404 -0.958 0.641", "O -0.095 0.382 3.046", "Si -0.781 1.515 4.028", "O 0.003 -1.334 -2.995", "P 0.208 0.181 -2.694", "O 1.366 0.473 -1.794", "O 0.346 0.856 -4.122", "O -1.156 0.725 -2.178", "O -1.175 2.685 -0.531", "O 2.828 -1.550 -0.610", "O 0.445 -2.875 -1.006", "H 1.087 1.011 -0.223", "H 2.234 -1.318 1.019", "H -3.038 -1.618 1.807", "H -2.897 0.433 0.533", "H -2.698 -1.719 -0.591", "H -2.253 1.480 3.858", "H -0.268 2.860 3.676", "H -0.426 1.184 5.426", "H 0.153 -1.978 -2.200", "H -1.151 1.551 -1.566", "H 1.160 0.634 -4.607", "H -0.824 3.515 -0.889", "H -0.484 2.350 0.084", "H 3.769 -1.639 -0.821", "H 2.482 -0.803 -1.152", "H 1.393 -2.657 -0.855", "H -0.014 -2.414 -0.277"], "saddle 1": ["O 0.389 1.663 1.071", "Si 0.016 0.242 1.840", "O 1.288 -0.774 2.186", "O -0.295 0.822 3.375", "Si -1.571 0.826 4.409", "O -1.421 -0.449 1.495", "Si -2.158 -1.316 0.299", "O 2.533 -1.915 0.176", "P 1.677 -1.113 -0.873", "O 2.588 -0.002 -1.493", "O 0.450 -0.537 -0.241", "O 1.403 -2.169 -1.986", "O 1.334 2.202 -1.449", "O 0.362 -1.146 -4.088", "O -0.702 1.185 -3.063", "H 0.322 2.437 1.651", "H 1.543 -0.787 3.122", "H -2.739 1.522 3.812", "H -1.153 1.546 5.636", "H -1.970 -0.557 4.770", "H -1.484 -2.608 0.046", "H -3.522 -1.596 0.813", "H -2.290 -0.537 -0.953", "H 2.244 -1.620 1.088", "H 2.140 0.938 -1.500", "H 1.007 -1.780 -2.854", "H 0.956 2.092 -0.543", "H 0.590 1.975 -2.052", "H 1.033 -0.918 -4.750", "H -1.152 1.762 -3.701", "H -0.019 -0.283 -3.790", "H -1.401 0.895 -2.452"], "intermediate 1": ["O 0.080 1.726 1.010", "Si 0.063 0.163 1.622", "O 1.506 -0.562 2.103", "O -0.354 0.651 3.211", "Si -1.624 0.318 4.186", "O -1.290 -0.766 1.404", "Si -1.920 -1.705 0.206", "O 2.863 -1.384 0.083", "P 1.824 -0.752 -0.901", "O 2.468 0.490 -1.588", "O 0.572 -0.358 -0.148", "O 1.574 -1.831 -1.975", "O 0.841 2.446 -1.429", "O 0.425 -0.995 -4.038", "O -0.954 1.113 -3.098", "H -0.172 2.390 1.668", "H 1.678 -0.509 3.055", "H -1.414 1.045 5.464", "H -1.731 -1.133 4.489", "H -2.913 0.771 3.600", "H -2.195 -0.915 -1.019", "H -1.033 -2.845 -0.125", "H -3.204 -2.235 0.725", "H 2.562 -1.171 1.024", "H 1.890 1.341 -1.560", "H 1.090 -1.510 -2.855", "H 1.141 3.366 -1.488", "H 0.525 2.296 -0.494", "H -0.214 -1.636 -4.387", "H -0.115 -0.213 -3.728", "H -0.349 1.643 -2.530", "H -1.619 0.760 -2.486"], "saddle 2": ["O -0.878 -1.056 -0.801", "Si 0.010 0.238 -0.218", "O 0.084 0.507 1.424", "O 0.760 1.279 -1.265", "Si 2.241 1.424 -1.973", "O -1.461 1.320 -0.322", "Si -1.514 2.761 -1.171", "O 2.153 -1.126 2.190", "P 2.352 -1.584 0.786", "O 3.876 -1.342 0.404", "O 2.133 -3.121 0.554", "O 1.471 -0.832 -0.228", "O -0.182 -3.641 -0.432", "O -2.052 0.267 3.097", "O -3.418 0.725 0.969", "H -1.801 -0.861 -1.020", "H -2.486 1.000 0.316", "H 3.309 1.556 -0.955", "H 2.193 2.659 -2.790", "H 2.533 0.269 -2.855", "H -2.874 3.292 -0.905", "H -0.518 3.733 -0.670", "H -1.363 2.554 -2.627", "H 0.808 0.026 1.888", "H 4.142 -1.670 -0.473", "H 1.220 -3.375 0.158", "H -0.496 -2.720 -0.628", "H -0.122 -4.084 -1.293", "H -1.215 0.392 2.580", "H -2.072 0.990 3.743", "H -3.819 -0.094 0.631", "H -3.017 0.515 1.884"], "intermediate 2": ["O -0.874 -1.051 -0.787", "Si 0.059 0.202 -0.214", "O 0.090 0.513 1.414", "O 0.746 1.268 -1.268", "Si 2.206 1.450 -2.018", "O -1.461 1.353 -0.331", "Si -1.485 2.815 -1.186", "O 2.169 -1.096 2.197", "P 2.372 -1.587 0.807", "O 3.892 -1.356 0.415", "O 2.137 -3.121 0.595", "O 1.493 -0.843 -0.224", "O -0.173 -3.649 -0.385", "O -2.043 0.160 3.124", "O -3.521 0.740 0.973", "H -1.795 -0.852 -1.010", "H -2.328 1.090 0.196", "H 3.295 1.588 -1.024", "H 2.109 2.691 -2.820", "H 2.486 0.303 -2.913", "H -2.836 3.355 -0.911", "H -0.462 3.740 -0.664", "H -1.331 2.579 -2.634", "H 0.813 0.048 1.897", "H 4.160 -1.721 -0.447", "H 1.221 -3.376 0.203", "H -0.493 -2.736 -0.597", "H -0.107 -4.106 -1.237", "H -1.237 0.321 2.578", "H -2.040 0.857 3.798", "H -3.942 -0.062 0.626", "H -3.119 0.483 1.848"], "saddle 3": ["O -1.563 -0.616 -0.311", "Si -0.249 0.295 0.077", "O -0.197 0.987 1.557", "O 0.433 1.114 -1.149", "Si 1.859 1.140 -1.984", "O -1.840 1.997 -0.230", "Si -1.654 3.165 -1.403", "O 1.282 -1.071 2.724", "P 1.499 -1.769 1.429", "O 3.020 -1.932 1.118", "O 0.903 -3.219 1.343", "O 0.861 -0.980 0.233", "O -1.617 -3.182 0.740", "O -3.054 2.622 2.041", "O 3.630 -2.739 -1.266", "H -2.374 -0.114 -0.487", "H -2.315 2.236 0.619", "H 2.976 1.466 -1.067", "H 1.732 2.184 -3.024", "H 2.107 -0.179 -2.617", "H -2.816 4.085 -1.315", "H -0.411 3.948 -1.209", "H -1.641 2.503 -2.724", "H 0.307 0.446 2.207", "H 3.253 -2.277 0.189", "H -0.100 -3.249 1.150", "H -2.194 -3.195 1.520", "H -1.720 -2.280 0.355", "H -3.984 2.349 2.075", "H -2.623 2.126 2.756", "H 3.349 -3.653 -1.435", "H 3.138 -2.205 -1.912"], "the products' complex": ["O 2.123 -1.806 0.411", "Si 1.399 -0.494 -0.204", "O 2.052 -0.115 -1.648", "O 1.423 0.733 0.834", "Si 0.912 1.983 1.776", "O 0.513 -2.255 2.562", "Si 0.844 -1.565 4.035", "O -1.942 0.702 0.277", "P -1.616 -0.804 0.029", "O -2.534 -1.379 -1.088", "O -1.723 -1.582 1.288", "O -0.166 -0.839 -0.601", "O -1.376 2.378 -1.558", "O 0.125 0.974 -3.352", "O -2.073 -0.639 -3.480", "H 1.695 -2.137 1.240", "H 2.986 0.132 -1.726", "H 2.088 2.511 2.503", "H -0.100 1.497 2.740", "H 0.333 3.045 0.920", "H 1.787 -0.432 3.865", "H 1.481 -2.593 4.891", "H -0.409 -1.076 4.661", "H -1.726 1.370 -0.482", "H -2.348 -1.072 -2.059", "H -0.360 -2.045 2.125", "H -0.829 3.072 -1.156", "H -0.794 1.940 -2.229", "H 0.905 0.607 -2.881", "H -1.242 -0.100 -3.500", "H -1.897 -1.411 -4.041", "H 0.466 1.400 -4.154"], "saddle 4": ["O -0.172 1.780 0.700", "Si 0.086 0.270 1.511", "O 1.599 -0.112 2.134", "O -0.456 0.983 2.972", "Si -1.673 0.628 4.006", "O -1.128 -0.856 1.465", "Si -1.556 -2.076 0.440", "O 3.083 -0.970 0.175", "P 1.981 -0.557 -0.879", "O 2.377 0.630 -1.707", "O 0.673 -0.320 -0.098", "O 1.816 -1.850 -1.747", "O 0.451 2.320 -1.565", "O 0.316 -1.490 -3.806", "O -1.300 0.566 -3.037", "H -0.521 2.507 1.241", "H 1.727 0.122 3.064", "H -1.599 1.593 5.132", "H -1.551 -0.745 4.560", "H -3.008 0.762 3.365", "H -1.941 -1.554 -0.893", "H -0.469 -3.071 0.292", "H -2.734 -2.737 1.052", "H 2.762 -0.718 1.089", "H 1.289 1.756 -1.707", "H 1.251 -1.719 -2.593", "H 0.682 3.256 -1.689", "H 0.116 2.086 -0.401", "H -0.270 -0.725 -3.564", "H 0.813 -1.199 -4.587", "H -0.767 1.244 -2.575", "H -1.875 0.196 -2.349"], "intermediate 3": ["O 1.495 0.299 2.130", "Si 0.504 -0.072 0.867", "O -0.580 1.531 1.471", "O -0.931 -0.856 1.021", "Si -1.522 -2.328 0.565", "O 1.434 -1.427 0.381", "Si 2.500 -2.394 1.185", "O -1.441 0.685 -1.854", "P 0.022 1.266 -1.864", "O 0.719 0.534 -3.054", "O 0.736 0.754 -0.570", "O 0.093 2.743 -1.990", "O 1.375 -1.850 -2.350", "O 0.319 3.847 0.524", "O -2.979 1.515 0.134", "H 1.210 1.012 2.719", "H -0.202 2.420 1.200", "H -0.855 -3.417 1.318", "H -1.328 -2.545 -0.888", "H -2.969 -2.326 0.878", "H 3.803 -1.714 1.384", "H 1.961 -2.807 2.504", "H 2.708 -3.598 0.345", "H -2.063 1.036 -1.149", "H 0.972 -0.440 -2.848", "H -3.433 2.366 0.025", "H 1.395 -1.753 -1.367", "H 0.665 -2.488 -2.525", "H 0.312 3.568 -0.423", "H 1.248 4.041 0.727", "H -3.668 0.880 0.391", "H -1.500 1.519 1.112"], "saddle 5": ["O 0.160 -1.046 -2.787", "Si -0.013 -0.650 -1.183", "O -1.735 -0.320 -1.304", "O -0.167 -1.873 -0.094", "Si 0.403 -2.597 1.260", "O 1.887 -0.799 -1.118", "Si 2.849 -1.966 -1.819", "O 0.875 3.085 0.452", "P 1.158 1.620 0.442", "O 2.572 1.182 0.054", "O 0.887 0.934 1.848", "O 0.174 0.905 -0.569", "O -2.750 1.328 0.284", "O -1.711 3.632 -0.117", "O -1.670 0.695 2.623", "H -0.667 -1.049 -3.292", "H -2.302 -1.092 -1.447", "H 1.857 -2.360 1.431", "H 0.157 -4.054 1.138", "H -0.322 -2.080 2.446", "H 4.116 -1.991 -1.052", "H 3.137 -1.649 -3.235", "H 2.164 -3.274 -1.718", "H -1.770 3.926 -1.040", "H 2.367 0.112 -0.575", "H -0.059 0.929 2.163", "H -2.336 0.633 -0.392", "H -2.410 1.076 1.194", "H -2.351 2.258 0.078", "H -0.741 3.499 0.060", "H -1.786 -0.235 2.885", "H -1.973 1.220 3.382"]}, "run_times": ["search by a learned potential (OrbMol-v2) plus a model of solvation (32 atoms): 839 s on 32 vCPUs (AMD EPYC).", "convergence of saddles, with the descents to their ends, by B3LYP-D4 in C-PCM water, in PySCF, 7 runs (32 atoms): 589 to 1,680 s each on 16 vCPUs (AMD EPYC).", "relaxation of the lowest candidates by B3LYP-D4 in C-PCM water, in PySCF, 6 runs (32 atoms): 454 to 854 s each on 16 vCPUs (AMD EPYC, Intel Xeon).", "vibrations by B3LYP-D4 in C-PCM water, in PySCF, 11 runs (32 atoms): 1,087 to 1,989 s each on 32 vCPUs (AMD EPYC, Intel Xeon).", "def2-TZVPD single points in PySCF, in four functionals in SMD water, and in ωB97M-V also in C-PCM and a vacuum, 13 runs (32 atoms): 751 to 1,372 s each on 8 vCPUs (AMD EPYC, Intel Xeon).", "search by a learned potential (OrbMol-v2) plus a model of solvation, 4 runs (15 to 17 atoms): 133 to 428 s each on 16 vCPUs (AMD EPYC, Intel Xeon).", "relaxation of the lowest candidates by B3LYP-D4 in C-PCM water, in PySCF, 5 runs (6 to 17 atoms): 17 to 315 s each on 4 vCPUs (AMD EPYC, Intel Xeon).", "vibrations by B3LYP-D4 in C-PCM water, in PySCF, 4 runs (15 to 17 atoms): 145 to 258 s each on 16 vCPUs (AMD EPYC).", "def2-TZVPD single points in PySCF, in four functionals in SMD water, and in ωB97M-V also in C-PCM and a vacuum, 6 runs (6 to 17 atoms): 39 to 459 s each on 4 vCPUs (AMD EPYC, Intel Xeon).", "search by a learned potential (OrbMol-v2) plus a model of solvation, 2 runs (6 to 8 atoms): 18 to 161 s each on 4 vCPUs (AMD EPYC).", "vibrations by B3LYP-D4 in C-PCM water, in PySCF, 2 runs (6 to 8 atoms): 21 to 79 s each on 4 vCPUs (AMD EPYC).", "relaxation of the lowest candidates by B3LYP-D4 in C-PCM water, in PySCF (17 atoms): 330 s on 8 vCPUs (AMD EPYC)."]}